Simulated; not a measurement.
{"material": "amorphous Al₀.₅Si₀.₅O₁.₂₇N₀.₃₂ on GaN", "family": "amorphous insulators on GaN and silicon carbide", "design": {"channel": "GaN", "host": "Al", "guest": "Si", "share": 0.5, "nitrogen": 0.2}, "what": "one cell of amorphous Al₀.₅Si₀.₅O₁.₂₇N₀.₃₂", "formula": "Al24N16O60Si24", "method": "Quenched from the melt with the learned potential PET-MAD, which also gave the vibrations, and relaxed with its cell in r²SCAN (our DFT code). The gap with vibrations is from one snapshot, so its difference from the gap at rest is noisy. A gap is at Γ. It passes over one filled level for every 20 anions, and up to as many empty ones that are spread over fewer than ten atoms. The optical permittivity is from r²SCAN in VASP.", "check_against_measurements": {"summary": "Barriers for holes were compared with 18 photoemission values from three groups, mostly of simple oxides on GaN. A change of insulator within one group's values was 0.63 eV off, against 1.03 eV for predicting no change, but among the metal oxides alone it was hardly better than predicting no change. Barriers for electrons failed the same check (1.6 eV off, no better than no change), and oxynitrides, the interface's own dipole and the other properties are unchecked.", "properties": {"barrier for holes": {"bar": "missed, with an error in a change of 0.63 eV, where 0.5 was allowed and predicting no change gives 1.03", "least_change_taken_as_resolved": "0.65 eV"}}, "failed": {"barrier for electrons": "an error in a change of 1.63 eV, against a bar of 0.50 and 1.60 for predicting no change"}}, "known_limit": "Against 12 measured cases on GaN and SiC, ten of this method's conduction edges were within about 0.8 eV, as often high as low. MgO's was about 3 eV too low, and that of an oxide of Al and Ti 1.5 eV too high. So a change in the barrier for electrons between insulators was no better than predicting none.", "caveats": ["By our own rule, a cell is partly crystallised if its cations' strongest Bragg peak is over half a perfect crystal's. Glassy ones have 0.15 to 0.4 of it, and some lie between.", "The hybrid's gaps of these glasses can miss those of real films by about 2 eV either way. Silica's is 9.9 eV against a measured 8.9 (Afanas'ev and Stesmans, 2000), and MgO's barriers on GaN are 2.3 eV for holes and 0.1 for electrons, against a measured 1.2 and 2.8 (Supardan and colleagues, 2019)."], "quench_ps": 13.8, "partly_crystallised": false, "density_g_cm3": 2.501, "optical_permittivity_zz": 2.58, "gap_ev": {"r2scan": 4.081, "hse06": 4.995, "dielectric_dependent_pbe0": 6.988, "dielectric_dependent_pbe0_with_vibrations": 6.861}, "cations": {"Al": {"anions_around": 4.208, "median_bond_angstrom": 1.812}, "Si": {"anions_around": 3.958, "median_bond_angstrom": 1.664}}, "largest_force_left_ev_angstrom": 0.022, "structure_from_learned_potential": {"lattice_angstrom": [[11.878, 0.0, 0.0], [0.0, 11.878, 0.0], [0.0, 0.0, 11.878]], "sites_fractional": [["O", 0.6089, 0.4941, 0.963], ["O", 0.4078, 0.0659, 0.1507], ["Si", 0.6461, 0.9307, 0.3351], ["N", 0.8202, 0.6344, 0.0151], ["Si", 0.1115, 0.4169, 0.8883], ["O", 0.8196, 0.4034, 0.9558], ["O", 0.8687, 0.7652, 0.8371], ["Al", 0.2924, 0.3365, 0.5507], ["Al", 0.6475, 0.6345, 0.0362], ["O", 0.152, 0.3769, 0.5086], ["O", 0.9142, 0.9933, 0.4288], ["O", 0.5018, 0.8842, 0.6115], ["Si", 0.6753, 0.5888, 0.5545], ["Al", 0.8035, 0.7202, 0.3773], ["O", 0.1657, 0.4537, 0.129], ["Al", 0.9716, 0.9622, 0.9276], ["O", 0.9119, 0.4972, 0.1316], ["Si", 0.8989, 0.5179, 0.9879], ["O", 0.3288, 0.8608, 0.2428], ["Al", 0.6653, 0.3681, 0.9064], ["O", 0.8372, 0.1719, 0.924], ["O", 0.4213, 0.4957, 0.8363], ["O", 0.6888, 0.6213, 0.4168], ["Si", 0.1894, 0.0839, 0.0007], ["O", 0.6673, 0.3615, 0.7651], ["O", 0.1022, 0.105, 0.4373], ["Al", 0.0909, 0.2352, 0.5213], ["O", 0.4682, 0.0691, 0.8814], ["N", 0.6637, 0.9432, 0.1953], ["N", 0.4554, 0.8851, 0.0499], ["O", 0.3398, 0.7742, 0.4508], ["Al", 0.3029, 0.4197, 0.8062], ["Si", 0.324, 0.1731, 0.199], ["O", 0.5512, 0.2527, 0.3658], ["O", 0.9435, 0.2235, 0.4609], ["O", 0.0177, 0.3078, 0.8674], ["Al", 0.9102, 0.2836, 0.9713], ["Si", 0.07, 0.7081, 0.4237], ["O", 0.4757, 0.6875, 0.299], ["N", 0.0365, 0.3784, 0.3181], ["Al", 0.5262, 0.8023, 0.9452], ["O", 0.3171, 0.3143, 0.6995], ["Si", 0.5859, 0.8008, 0.6783], ["O", 0.3464, 0.0679, 0.7004], ["N", 0.6505, 0.0312, 0.0044], ["O", 0.22, 0.8394, 0.6553], ["Si", 0.0756, 0.4683, 0.4231], ["O", 0.7967, 0.6027, 0.6122], ["Si", 0.1908, 0.8421, 0.7932], ["O", 0.8436, 0.2023, 0.7064], ["Al", 0.903, 0.3586, 0.3915], ["O", 0.6601, 0.0554, 0.3979], ["Al", 0.9652, 0.2877, 0.727], ["Si", 0.9718, 0.1043, 0.3863], ["O", 0.3105, 0.899, 0.8408], ["O", 0.0882, 0.9161, 0.848], ["O", 0.7309, 0.8424, 0.3909], ["N", 0.6775, 0.7939, 0.0003], ["O", 0.9982, 0.6052, 0.6777], ["Si", 0.9119, 0.527, 0.6128], ["Al", 0.0877, 0.6017, 0.7923], ["O", 0.0834, 0.2184, 0.671], ["N", 0.9458, 0.4751, 0.4868], ["O", 0.304, 0.9719, 0.5067], ["O", 0.0466, 0.0754, 0.01], ["Al", 0.5845, 0.5925, 0.2991], ["Si", 0.4711, 0.5281, 0.9567], ["O", 0.3772, 0.3664, 0.4408], ["N", 0.6777, 0.5911, 0.1799], ["N", 0.1361, 0.5929, 0.4035], ["Si", 0.346, 0.925, 0.1224], ["Si", 0.4158, 0.8018, 0.3377], ["O", 0.4007, 0.4782, 0.0572], ["Al", 0.846, 0.8615, 0.7275], ["Al", 0.9748, 0.8829, 0.5019], ["Al", 0.2897, 0.3917, 0.0931], ["N", 0.1653, 0.4704, 0.769], ["O", 0.3067, 0.1269, 0.3233], ["O", 0.6683, 0.104, 0.79], ["O", 0.492, 0.1194, 0.5332], ["O", 0.5121, 0.8985, 0.3598], ["O", 0.5017, 0.6592, 0.9888], ["O", 0.9353, 0.7401, 0.4482], ["Al", 0.0379, 0.415, 0.1756], ["Si", 0.7273, 0.9252, 0.0658], ["O", 0.2471, 0.1924, 0.5497], ["Al", 0.429, 0.0036, 0.5915], ["Si", 0.3474, 0.0303, 0.8347], ["O", 0.8703, 0.996, 0.8105], ["N", 0.8663, 0.894, 0.0256], ["O", 0.8795, 0.4019, 0.6767], ["Si", 0.5969, 0.1561, 0.4603], ["O", 0.2339, 0.3661, 0.9408], ["N", 0.2059, 0.1749, 0.1149], ["N", 0.1194, 0.8362, 0.4542], ["O", 0.659, 0.4503, 0.5468], ["N", 0.0221, 0.5243, 0.9253], ["O", 0.1706, 0.7144, 0.8273], ["O", 0.5957, 0.2465, 0.9511], ["O", 0.5881, 0.6735, 0.6132], ["Al", 0.2374, 0.1818, 0.7168], ["Al", 0.6521, 0.3692, 0.4159], ["Al", 0.2479, 0.089, 0.443], ["O", 0.8746, 0.6785, 0.2561], ["Si", 0.4466, 0.3451, 0.3266], ["N", 0.3756, 0.3066, 0.2079], ["O", 0.7118, 0.8501, 0.6766], ["O", 0.5423, 0.4501, 0.3311], ["O", 0.9755, 0.1199, 0.254], ["N", 0.2392, 0.1188, 0.8715], ["O", 0.2331, 0.9624, 0.055], ["O", 0.9856, 0.2906, 0.0959], ["Al", 0.7349, 0.3277, 0.6468], ["Al", 0.0512, 0.1648, 0.1408], ["O", 0.6815, 0.2462, 0.5258], ["O", 0.9554, 0.8792, 0.6399], ["Al", 0.5429, 0.9986, 0.1107], ["Si", 0.8165, 0.7725, 0.9605], ["Si", 0.8164, 0.6016, 0.1648], ["Si", 0.8023, 0.1148, 0.8054], ["Si", 0.2449, 0.8442, 0.5211], ["Si", 0.5957, 0.1171, 0.9082], ["O", 0.7713, 0.3645, 0.3385], ["O", 0.5356, 0.7891, 0.8025]]}, "structure_after_r2scan": {"lattice_angstrom": [[11.714, 0.028, -0.198], [0.028, 11.87, -0.151], [-0.198, -0.151, 11.97]], "sites_fractional": [["O", 0.6124, 0.5002, 0.9634], ["O", 0.4074, 0.0655, 0.1546], ["Si", 0.6464, 0.9291, 0.3325], ["N", 0.8245, 0.6399, 0.0186], ["Si", 0.1127, 0.4175, 0.8909], ["O", 0.8228, 0.4086, 0.9543], ["O", 0.8701, 0.7669, 0.8389], ["Al", 0.2963, 0.3352, 0.5541], ["Al", 0.6491, 0.6415, 0.0376], ["O", 0.1524, 0.375, 0.5132], ["O", 0.9117, 0.9911, 0.4197], ["O", 0.4954, 0.8812, 0.6157], ["Si", 0.6723, 0.5872, 0.5521], ["Al", 0.8013, 0.7158, 0.3784], ["O", 0.168, 0.4549, 0.1327], ["Al", 0.9724, 0.9584, 0.9251], ["O", 0.9178, 0.5011, 0.1317], ["Si", 0.9035, 0.5227, 0.9894], ["O", 0.326, 0.8592, 0.2346], ["Al", 0.6672, 0.3738, 0.9041], ["O", 0.8344, 0.1752, 0.9242], ["O", 0.4193, 0.4985, 0.8413], ["O", 0.6877, 0.6181, 0.4166], ["Si", 0.1876, 0.0845, 0.9964], ["O", 0.6673, 0.3654, 0.7638], ["O", 0.1024, 0.1005, 0.4361], ["Al", 0.0918, 0.2328, 0.5208], ["O", 0.468, 0.0743, 0.8873], ["N", 0.6664, 0.9437, 0.1954], ["N", 0.4554, 0.8889, 0.0464], ["O", 0.3381, 0.7761, 0.4428], ["Al", 0.3031, 0.4172, 0.8091], ["Si", 0.3215, 0.1737, 0.1999], ["O", 0.5475, 0.2508, 0.3692], ["O", 0.9434, 0.2214, 0.4551], ["O", 0.0185, 0.3078, 0.8688], ["Al", 0.9116, 0.2864, 0.97], ["Si", 0.0667, 0.7044, 0.4316], ["O", 0.4723, 0.6841, 0.2938], ["N", 0.0374, 0.3782, 0.3199], ["Al", 0.5226, 0.8021, 0.9429], ["O", 0.3212, 0.3127, 0.7024], ["Si", 0.5803, 0.795, 0.6794], ["O", 0.3478, 0.0694, 0.7025], ["N", 0.6529, 0.039, 0.0113], ["O", 0.2227, 0.8374, 0.6512], ["Si", 0.076, 0.4669, 0.4287], ["O", 0.7943, 0.6009, 0.6152], ["Si", 0.1932, 0.8402, 0.7883], ["O", 0.8429, 0.2007, 0.709], ["Al", 0.9025, 0.356, 0.3879], ["O", 0.6594, 0.054, 0.398], ["Al", 0.967, 0.2864, 0.7267], ["Si", 0.9711, 0.101, 0.3802], ["O", 0.3138, 0.9004, 0.838], ["O", 0.088, 0.9109, 0.8441], ["O", 0.7302, 0.8397, 0.3905], ["N", 0.6778, 0.7976, 0.9982], ["O", 0.9992, 0.6054, 0.6781], ["Si", 0.9113, 0.5251, 0.6125], ["Al", 0.0909, 0.5996, 0.7929], ["O", 0.0846, 0.2167, 0.6693], ["N", 0.9435, 0.4733, 0.4869], ["O", 0.3033, 0.9725, 0.5069], ["O", 0.0433, 0.0761, 0.0035], ["Al", 0.5836, 0.5893, 0.2944], ["Si", 0.4721, 0.5307, 0.9619], ["O", 0.3779, 0.3676, 0.4447], ["N", 0.681, 0.596, 0.1803], ["N", 0.1384, 0.591, 0.4149], ["Si", 0.3454, 0.9255, 0.1185], ["Si", 0.413, 0.8003, 0.3313], ["O", 0.409, 0.4783, 0.0626], ["Al", 0.8455, 0.8597, 0.7273], ["Al", 0.9688, 0.8841, 0.5001], ["Al", 0.2941, 0.3961, 0.0955], ["N", 0.1621, 0.4641, 0.7712], ["O", 0.3042, 0.1317, 0.3234], ["O", 0.6646, 0.1024, 0.7928], ["O", 0.4934, 0.1172, 0.5347], ["O", 0.5113, 0.8967, 0.3548], ["O", 0.4983, 0.663, 0.9938], ["O", 0.9314, 0.7348, 0.4583], ["Al", 0.0416, 0.4141, 0.1794], ["Si", 0.7307, 0.9298, 0.0675], ["O", 0.2496, 0.1919, 0.549], ["Al", 0.4298, 0.0049, 0.5947], ["Si", 0.3472, 0.0325, 0.8352], ["O", 0.8682, 0.9952, 0.8114], ["N", 0.8697, 0.8971, 0.0258], ["O", 0.8803, 0.4001, 0.6743], ["Si", 0.5964, 0.1544, 0.4618], ["O", 0.2378, 0.3682, 0.9446], ["N", 0.2033, 0.1732, 0.1131], ["N", 0.1147, 0.8357, 0.453], ["O", 0.6565, 0.4486, 0.5446], ["N", 0.0257, 0.5283, 0.9264], ["O", 0.1797, 0.712, 0.8214], ["O", 0.5988, 0.254, 0.9492], ["O", 0.5809, 0.6696, 0.6088], ["Al", 0.238, 0.1822, 0.7165], ["Al", 0.6521, 0.366, 0.4147], ["Al", 0.2502, 0.0889, 0.4404], ["O", 0.8814, 0.6795, 0.2617], ["Si", 0.4432, 0.3457, 0.3298], ["N", 0.3737, 0.3072, 0.2089], ["O", 0.7076, 0.8438, 0.6796], ["O", 0.5407, 0.4491, 0.3307], ["O", 0.9757, 0.1162, 0.249], ["N", 0.2367, 0.1195, 0.8697], ["O", 0.2306, 0.9621, 0.0488], ["O", 0.9854, 0.2913, 0.0969], ["Al", 0.7338, 0.3307, 0.6467], ["Al", 0.0484, 0.1624, 0.1377], ["O", 0.6848, 0.245, 0.5262], ["O", 0.9478, 0.8858, 0.6364], ["Al", 0.5438, 0.0019, 0.1105], ["Si", 0.8177, 0.7754, 0.9606], ["Si", 0.8215, 0.6051, 0.1658], ["Si", 0.801, 0.1154, 0.8055], ["Si", 0.2451, 0.8447, 0.5178], ["Si", 0.5982, 0.1219, 0.9122], ["O", 0.7677, 0.3594, 0.3348], ["O", 0.5325, 0.7791, 0.8017]]}, "run_times": ["r²SCAN and HSE06 on the channel's crystal in our DFT code (4 atoms): 11 s on 16 vCPUs (Intel Xeon).", "melt, quench and vibrations of the glass with PET-MAD, 6 runs (124 atoms): 2,225 to 3,241 s each on 4 vCPUs (AMD EPYC).", "r²SCAN relaxation of the glass in our DFT code, 6 runs (124 atoms): 115 to 308 s each on 16 vCPUs (AMD EPYC, Intel Xeon).", "levels of the glass in our DFT code, once with HSE06 and twice with dielectric-dependent PBE0, 6 runs (124 atoms): 202 to 381 s each on 16 vCPUs (AMD EPYC, Intel Xeon).", "melt and quench of the insulator on the channel with PET-MAD, 10 runs (306 atoms): 886 to 4,164 s each on 16 vCPUs (AMD EPYC, Intel Xeon).", "r²SCAN relaxation of the stack in our DFT code, 10 runs (396 atoms): 277 to 1,438 s each on 16 vCPUs (AMD EPYC, Intel Xeon)."]}